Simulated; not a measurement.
{"formula": "ThPd2Ge2", "space_group": "I4/mmm", "property": "plasma frequency and Fermi velocity", "method": {"name": "r²SCAN", "program": "The DFT code and BoltzTraP2 26.3.1", "known_error": "In our tests on 28 metals, its plasma frequencies missed the measured ones by 13% in the median and were mostly too high, most of all in the magnets Fe and FeSn, at 1.7 and 2.6 times the measured."}, "notes": ["BoltzTraP2 interpolated the bands from 180 irreducible k-points. The sums over the Fermi surface are at 300 K, without spin–orbit coupling. The plasma frequency is Drude's, unscreened. All electrons are taken to have one mean free path λ, which isn't calculated. Correlations that make electrons heavier are left out."], "caution": "The crystal's structure or ground state is in some doubt; see the notes after the results.", "structure": {"cell": {"a": 4.317, "c": 10.161}, "sites": [["Th", "2a", 0, 0, 0], ["Pd", "4d", 0, 0.5, 0.25], ["Ge", "4e", 0, 0, 0.3789]], "relaxed_in": "r²SCAN", "starting_structure": "a calculated one from the Materials Project"}, "values": {"plasma_frequency_eV": 5.06, "rms_fermi_velocity_1e5_m_per_s": 6.69, "resistivity_times_mean_free_path_1e-16_ohm_m2": 13.0, "lowest_plasma_frequency_eV": 4.37, "highest_plasma_frequency_eV": 6.22, "resistivity_times_mean_free_path_along_best_axis_1e-16_ohm_m2": 9.04, "resistivity_times_mean_free_path_along_worst_axis_1e-16_ohm_m2": 16.6}, "ground_state": {"method": "r²SCAN", "program": "dft", "energy_above_hull_meV_per_atom": 0, "magnetic_order": "none"}, "notes_on_the_results": {"notes": ["The plasma frequency is 4.37 eV in the ab plane and 6.22 along c, with a root mean square of 5.06. On their own k-mesh, these sums have 0.42 states per eV and atom at the Fermi level.", "The resistivity times λ is 16.6 × 10⁻¹⁶ Ω m² in the ab plane and 9.04 along c, with a harmonic mean of 13.0.", "The remaining notes are on the crystal's structure and ground state.", "Learned potentials relaxed some other structures of this formula and put them higher, and DFT didn't calculate them, so one may still be lower."]}, "run_times": {"this_property": ["r²SCAN single point with band energies, 3 runs (5 atoms, 512 k-points): from 12 s (bands at 89 k-points) to 17 s (bands at 180 k-points) on 4 vCPUs (AMD EPYC), summing to 44 s.", "BoltzTraP2, band interpolation and Boltzmann transport, 2 runs (5 atoms, 4 bands): 7 s (180 irreducible k-points) and 8 s (89 irreducible k-points) on 4 vCPUs.", "Together these used 3.9 vCPU-minutes."]}}